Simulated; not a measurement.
{"formula": "NiRhF6", "space_group": "R-3", "property": "Bader charges", "method": {"name": "r²SCAN+U (U = 2.4 eV on Ni), with Bader's analysis of the density", "program": "our DFT code", "known_error": "In our tests on over 100 crystals, our DFT code's and VASP's mean charges of an element differed by 0.01 e in the median, and by about 0.3 e at most, in perchlorates, where our DFT code's match a calculation with all the electrons."}, "notes": ["A Bader charge is not an oxidation state: in a salt it's usually smaller, and in an alloy it also counts how the atoms share the space.", "Our own script averages the atoms' charges, and gives any maximum of the density on a bond between two like atoms of a non-metal or metalloid to those atoms.", "The remaining notes are on the crystal's structure and ground state.", "r²SCAN+U can choose the wrong magnetic order, or give one to a crystal that really has none."], "caution": "The crystal's structure or ground state is in some doubt; see the notes after the results.", "structure": {"cell": {"a": 4.933, "c": 13.535}, "sites": [["Ni", "3a", 0, 0, 0], ["Rh", "3b", 0, 0, 0.5], ["F", "18f", 0.01, 0.3584, 0.2495]], "relaxed_in": "r²SCAN+U (U = 2.4 eV on Ni)", "starting_structure": "a calculated one from the Materials Project"}, "values": {"mean_charges_e": {"Ni": 1.56, "Rh": 2.05, "F": -0.6}, "mean_basin_volumes_Å3": {"Ni": 8.6, "Rh": 10.4, "F": 12.7}}, "ground_state": {"method": "r²SCAN+U", "program": "our DFT code", "energy_above_hull_meV_per_atom": 0, "magnetic_order": "ferromagnetic"}, "notes_on_the_results": {"notes": ["The remaining notes are on the crystal's structure and ground state.", "The crystal has moments on Rh, which has no U, and in our tests on such compounds the gap in r²SCAN+U was typically a third of HSE06's.", "The ground state leaves out spin–orbit coupling, which is strong on Rh, and can change or remove the moments, and with them the order and any gap."]}, "run_times": {"this_property": ["Our DFT code, r²SCAN+U single point with Bader charges (8 atoms, 8×8×8 k-mesh, spin-polarised): 24 s on 4 vCPUs (AMD EPYC)."]}}